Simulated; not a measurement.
{"formula": "Ni3Tl2S2", "space_group": "R-3m", "property": "orbital make-up of the electronic states", "method": {"name": "r²SCAN, with Löwdin's projections of the states", "program": "our DFT code", "known_error": "In our tests on 61 crystals, our DFT code and VASP agreed within 0.05 eV on a centre and 1 point on a share nine times in ten, but another choice of orbitals often changes a share by 10 to 60% of itself, and typically moves a centre by 0.1 eV, or by 0.3 for an early metal's d and 0.7 for a metal's p."}, "notes": ["Our DFT code projects the states on free atoms' orbitals, made orthogonal by Löwdin's method, and our own script averages over energy, so counts and shares are approximate.", "A shell's centre is the mean energy of the middle 80% of its filled states, over all its element's atoms, and its marks are the means around their 10% and 90% points. Its count includes its share of the bonds, so a formally empty shell has one too.", "Energies are from the Fermi level, and states are counted down to −12 eV, or −17 for Tl 6s, Tl 6p and S 3p. A shell may have gaps between its marks, so its centre is a mean and needn't be a level. Weight in a distant band can pull a mark far out, and the centre too.", "Densities of states are of both spins, and are converged to about 5%, except beside narrow peaks and in dips. Those at the Fermi level are averaged over about 0.1 eV, so beside a steep edge they take in its tail.", "The rest of the states lies in shells that aren't named, such as most elements' outer s, or in no orbital, as between the atoms. Most metals' empty p shells aren't projected on, so their neighbours' counts and shares take in part of that weight.", "These states are calculated without spin–orbit coupling, which would split Tl 6p."], "caution": "The crystal's structure or ground state is in some doubt; see the notes after the results.", "structure": {"cell": {"a": 5.487, "c": 13.879}, "sites": [["Ni", "9d", 0.5, 0, 0.5], ["Tl", "3a", 0, 0, 0], ["Tl", "3b", 0, 0, 0.5], ["S", "6c", 0, 0, 0.2719]], "relaxed_in": "r²SCAN", "starting_structure": "a calculated one from the Materials Project"}, "values": {"filled_shells": {"Ni 3d": {"electrons_per_atom": 8.8, "centre_eV": -1.93, "lower_mark_eV": -4.1, "upper_mark_eV": -0.8}, "Tl 6s": {"electrons_per_atom": 1.6, "centre_eV": -6.47, "lower_mark_eV": -8.1, "upper_mark_eV": -2.3}, "Tl 6p": {"electrons_per_atom": 1.7, "centre_eV": null, "lower_mark_eV": null, "upper_mark_eV": -1.0}, "S 3p": {"electrons_per_atom": 4.5, "centre_eV": -4.31, "lower_mark_eV": -6.8, "upper_mark_eV": -1.3}}, "states_at_the_fermi_level_per_eV_per_atom": 0.55, "mean_states_per_eV_per_atom_in_ranges_from_the_fermi_level": {"−1.5 to 0 eV": 1.11, "−0.3 to 0 eV": 0.54, "0 to 0.3 eV": 0.54, "0 to 1.5 eV": 0.29}, "shares_at_the_fermi_level_percent": {"Ni 3d": 62, "S 3p": 16, "Tl 6s": 11, "Tl 6p": 8, "the rest": 4}, "states_at_the_fermi_level_per_eV_per_atom_of_its_element": {"Ni 3d": 0.79, "Tl 6s": 0.2, "Tl 6p": 0.15, "S 3p": 0.3}}, "ground_state": {"method": "r²SCAN", "program": "our DFT code", "energy_above_hull_meV_per_atom": 0, "magnetic_order": "ferromagnetic", "kind_of_order_is_decided_in_this_method": false}, "notes_on_the_results": {"notes": ["Part of Tl 6p lies far down, among the s bands, which pull its lower mark down to −10.5 eV, and can pull its centre too, which comes out at −3.67 eV, so neither is given as a value.", "Within 1.5 eV of the Fermi level the density of states, per eV and atom and averaged over about 0.1 eV, is highest (2.37) at −1.45 eV. It stays above half of that from −2.48 to −0.88 eV, which reaches beyond those 1.5 eV. Within 1.5 eV of the Fermi level it is lowest (0.12) at +0.85 eV.", "The remaining notes are on the crystal's structure and ground state.", "The magnetic order is undecided, since the lowest states are too close to rank with confidence. DFT often gives a metal weak moments that the real one lacks, so this one's may not be real."]}, "run_times": {"this_property": ["Our DFT code, r²SCAN single point with density of states, 2 runs (7 atoms, 15×15×15 k-mesh for the density of states, spin-polarised): 45 s (8×8×8 k-mesh) and 78 s (12×12×12 k-mesh) on 16 vCPUs (AMD EPYC)."]}}